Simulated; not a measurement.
{"formula": "Rb2NaLiO2", "space_group": "Ibam", "property": "relaxed structure and formation energy", "method": {"name": "r²SCAN+rVV10", "program": "dft", "known_error": "On layered crystals in our tests, it missed measured formation enthalpies by 0.08 eV per atom and volumes by 1.9% on average. Its competing phases and elements may have used any of our builds. Put on one zero, their energies agreed within 0.13 meV per atom in nine of ten, but about one magnetic run in fifty ended in another state."}, "notes": ["A learned potential took the relaxation's first steps, and DFT finished it. No distortion of lower symmetry was looked for, except any that an order of spins or orbitals brings, so the crystal may be unstable against one.", "The hull is built from a list of measured and predicted phases of these elements, in the same method. Most of those were relaxed by a learned potential and then loosely by DFT, which in a few left the potential's cell as it was.", "The formation energy is relative to bcc Rb, bcc Na, bcc Li and O₂ molecules.", "Our list of phases has no other structure of this formula, so none was compared.", "The gap in r²SCAN+rVV10 is typically 20 to 30% too narrow, by our tests."], "structure": {"cell": {"a": 5.476, "b": 13.156, "c": 5.346}, "sites": [["Rb", "8j", 0.234, 0.3296, 0], ["Na", "4a", 0, 0, 0.25], ["Li", "4b", 0.5, 0, 0.25], ["O", "8j", 0.2209, 0.5844, 0]], "relaxed_in": "r²SCAN+rVV10", "before_relaxation": {"source": "a calculated one from the Alexandria database", "space_group": "Ibam", "cell": {"a": 5.507, "b": 15.049, "c": 5.341}, "sites": [["Rb", "8j", 0.2296, 0.3426, 0], ["Na", "4a", 0, 0, 0.25], ["Li", "4b", 0.5, 0, 0.25], ["O", "8j", 0.2186, 0.5766, 0]]}}, "values": {"formation_energy_eV_per_atom": -1.381, "energy_above_hull_meV_per_atom": 38, "cohesive_energy_eV_per_atom": 3.07, "band_gap_eV": 3.22, "gap_is_direct": false, "least_direct_gap_eV": 3.27, "density_g_per_cm3": 4.02, "volume_Å3_per_atom": 16.05, "magnetic_order": "none", "dimensions_of_bonding": 3, "is_polar": false, "nearest_neighbours_Å": {"Li–O": 2.12, "Na–O": 2.31, "Rb–O": 2.74}, "neighbours": {"Rb": "5 O at 2.74 to 3.23 Å, 2 Li at 2.91 Å and 2 Na at 2.99 Å [1 more O at 3.35 Å]", "Na": "4 O at 2.31 Å [NaO₄ tetrahedron, angles 97 to 123°]", "Li": "4 O at 2.12 Å [LiO₄ tetrahedron, angles 102 to 117°]", "O": "2 Li at 2.12 Å, 2 Na at 2.31 Å and 5 Rb at 2.74 to 3.23 Å"}, "shortest_distances_of_other_pairs_Å": {"Na–Na": 2.67, "Li–Li": 2.67, "Na–Li": 2.74, "Rb–Rb": 3.4}, "lowest_mixture_of_other_formulas": [{"formula": "RbNaO", "space_group": "P4/nmm", "share_of_atoms": 0.5, "formation_energy_eV_per_atom": -1.269, "structure_is_from": "the Materials Project"}, {"formula": "RbLiO", "space_group": "Cmce", "share_of_atoms": 0.5, "formation_energy_eV_per_atom": -1.569, "structure_is_by_analogy": true}], "energy_above_that_mixture_meV_per_atom": 38}, "notes_on_the_results": {"notes": ["Through its 4 O, Na shares edges with 2 Na and 2 Li, and corners with 4 Li. Through its 4 O, Li shares edges with 2 Na and 2 Li, and corners with 4 Na. That count leaves out Rb.", "The crystal's strongest bonds, judged by their lengths, formed layers before its relaxation, and now form a three-dimensional network. A bond that joins them, Rb–O, has shortened from 4.01 to 3.23 Å.", "The RbLiO in the mixture lies 6 meV per atom below a measured form, which is in space group Pnma (COD 1539138).", "No moments survive from a start with parallel spins.", "The band gap is indirect, from the zone-boundary point k = (0, 1, 0) to Γ. The least direct gap lies at Γ. Here k is in the reciprocal axes of the conventional cell."]}, "run_times": {"relaxation_and_ground_state": ["The learned potential PET-MAD, first guess at the structure, which DFT may not use (12 atoms): 11 s on 4 vCPUs (AMD EPYC).", "r²SCAN+rVV10 single point, 2 runs (12 atoms): 15 s (72 k-points, spin-polarised) and 15 s (200 k-points) on 4 vCPUs (Intel Xeon).", "r²SCAN+rVV10 relaxation, 2 runs (12 atoms, 72 k-points): 8 s (9 steps) and 8 s (2 steps) on 16 vCPUs (Intel Xeon).", "r²SCAN+rVV10 single point with band energies (12 atoms, 72 k-points, bands at 54 k-points): 10 s on 16 vCPUs (Intel Xeon).", "r²SCAN+rVV10 single point with band energies (12 atoms, 72 k-points, bands at 8 k-points): 11 s on 4 vCPUs (Intel Xeon).", "Together these used 10 vCPU-minutes."]}}